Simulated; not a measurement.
{"formula": "BaMgPtGe2", "space_group": "I-4m2", "property": "Bader charges", "method": {"name": "r²SCAN, with Bader's analysis of the density", "program": "our DFT code", "known_error": "In our tests on over 100 crystals, our DFT code's and VASP's mean charges of an element differed by 0.01 e in the median, and by about 0.3 e at most, in perchlorates, where our DFT code's match a calculation with all the electrons."}, "notes": ["A Bader charge is not an oxidation state: in a salt it's usually smaller, and in an alloy it also counts how the atoms share the space.", "Our own script averages the atoms' charges, and gives any maximum of the density on a bond between two like atoms of a non-metal or metalloid to those atoms.", "Electrons between the atoms, as in an electride, count as an atom's unless the density has a maximum there.", "The values leave out spin–orbit coupling."], "values": {"mean_charges_e": {"Ba": 1.24, "Mg": 1.56, "Pt": -1.19, "Ge": -0.8}, "mean_basin_volumes_Å3": {"Ba": 25.3, "Mg": 6.4, "Pt": 27.8, "Ge": 25.7}}, "structure": {"cell": {"a": 4.437, "c": 11.26}, "sites": [["Ba", "2a", 0, 0, 0], ["Mg", "2c", 0, 0.5, 0.25], ["Pt", "2d", 0, 0.5, 0.75], ["Ge", "4e", 0, 0, 0.3776]], "relaxed_in": "r²SCAN", "starting_structure": "a calculated one from the Alexandria database"}, "ground_state": {"method": "r²SCAN", "program": "our DFT code", "energy_above_hull_meV_per_atom": 87, "magnetic_order": "none"}, "run_times": {"this_property": ["Our DFT code, r²SCAN single point with Bader charges (5 atoms, 864 k-points): 35 s on 4 vCPUs (Intel Xeon)."]}}